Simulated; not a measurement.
{"formula": "In2AsP", "space_group": "P-4m2", "property": "surface energy and band edges", "of": {"face": "(0 0 1)", "terminations": ["half a plane of In, with P at 1.45 Å beneath it as cut", "half a plane of In, with As at 1.54 Å beneath it as cut"]}, "method": {"name": "r²SCAN+rVV10 on a slab, with HSE06 for the band edges that are marked so", "program": "dft", "known_error": "In our tests on ten faces, ionisation energies were on average 0.4 eV off in HSE06 and 0.8 in r²SCAN, and up to 1.1 and 1.7 too low (MgO), and seven faces' affinities 0.3 and 0.4 eV off on average, and up to 0.9 and 1.2; the surface energy is untested."}, "notes": ["The cut leaves half of one plane on each side, and a face that ends in a whole plane can have very different values.", "The cut breaks 5.6 In–As (2.62 Å) and 5.6 In–P (2.56 Å) bonds per nm², for the two new faces together.", "The slab's two sides differ, so its energy and stress are their means, and any pair of numbers is in the order of the terminations.", "The slab is bare and stoichiometric. A learned potential (PET-OMat) chose its cut and starting positions, from which r²SCAN+rVV10 relaxed it, with its middle held. A reconstruction may have been missed."], "caution": "Some of these results are doubtful; see the notes after them.", "values": {"mean_surface_energy_J_per_m2": 0.97, "ionisation_energy_eV": [4.9, 4.78], "electron_affinity_eV": [4.34, 4.22], "ionisation_energy_hse06_eV": [5.03, 4.91], "electron_affinity_hse06_eV": [4.15, 4.02], "mean_tensile_surface_stress_averaged_over_directions_N_per_m": 0.3, "outer_atoms_move_out_from_slab_middle_A": [{"In": -1.11}, {"In": -1.21}]}, "structure": {"cell": {"a": 4.231, "c": 5.98}, "sites": [["In", "2g", 0, 0.5, 0.2578], ["As", "1a", 0, 0, 0], ["P", "1c", 0.5, 0.5, 0.5]], "relaxed_in": "r²SCAN+rVV10", "starting_structure": "a calculated one from the Materials Project", "slab": {"atoms": 32, "thickness_A": 23.9, "surface_cell": {"a": 5.98, "b": 5.98, "gamma": 90.0}}}, "ground_state": {"method": "r²SCAN+rVV10", "program": "dft", "energy_above_hull_meV_per_atom": 5, "magnetic_order": "none"}, "notes_on_the_results": {"notes": ["Relaxing moves In atoms by up to 1.2 Å, so the values are of a face that has rearranged, and may no longer end as it was cut.", "The remaining notes are on the crystal's structure and ground state.", "At its size, the gap in r²SCAN+rVV10 is typically 20 to 40% too narrow, by our tests, and can be under half the real one."]}, "run_times": {"this_property": ["The learned potential PET-OMat, first guess at the structure, which DFT may not use (4 atoms): 8 s on 4 vCPUs (AMD EPYC).", "The learned potential PET-OMat, screening and relaxations of candidate slabs, 3 runs (at most 128 atoms): from 34 s (1 face) to 4.1 min (12 faces) on 16 vCPUs (AMD EPYC), summing to 5.3 min.", "r²SCAN+rVV10 single point, 8 runs: from 12 s (8 atoms, 1,100 k-points) to 84 s (32 atoms, 100 k-points, cell with vacuum) on 16 vCPUs (AMD EPYC), summing to 4.7 min.", "r²SCAN+rVV10 single point, 8 runs: from 8 s (8 atoms, 150 k-points) to 2.6 min (28 atoms, 20 k-points, cell with vacuum) on 4 vCPUs, summing to 5.7 min.", "r²SCAN+rVV10 relaxation in a fixed cell, 4 runs (cell with vacuum): from 20 s (16 atoms, 24 k-points, 5 steps) to 43 s (40 atoms, 12 k-points, 5 steps) on 16 vCPUs (AMD EPYC), summing to 2.4 min.", "r²SCAN+rVV10 relaxation in a fixed cell, 2 runs (cell with vacuum): 61 s (28 atoms, 12 k-points, 4 steps) and 3.5 min (24 atoms, 16 k-points, 5 steps) on 4 vCPUs (AMD EPYC).", "r²SCAN+rVV10 single point with band energies, 3 runs (cell with vacuum): from 40 s (32 atoms, 25 k-points, bands at 24 k-points) to 97 s (40 atoms, 20 k-points, bands at 22 k-points) on 16 vCPUs (AMD EPYC), summing to 3.1 min.", "r²SCAN+rVV10 single point with band energies (4 atoms, 245 k-points, bands at 1 k-point): 9 s on 4 vCPUs (AMD EPYC).", "HSE06 single point (4 atoms, 245 k-points): 15 s on 16 vCPUs (AMD EPYC).", "HSE06 single point, 3 runs (cell with vacuum): from 4.1 min (16 atoms, 12 k-points) to 12 min (28 atoms, 6 k-points) on 16 vCPUs (AMD EPYC), summing to 22 min.", "Together these used 11 vCPU-hours.", "These runs were for 3 cuts of its faces together."]}}